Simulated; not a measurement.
{"formula": "HfTaCu2Ge4", "space_group": "P4mm", "property": "relaxed structure and formation energy", "method": {"name": "r²SCAN", "program": "dft", "known_error": "On alloys and other crystals with few anions or none in our tests, it missed measured formation enthalpies by 0.05 eV per atom and volumes by 1.5% on average. Its competing phases and elements may have used one too. Put on one zero, their energies agreed within 0.13 meV per atom in nine of ten, but about one magnetic run in fifty ended in another state."}, "notes": ["A learned potential took the relaxation's first steps, and DFT finished it. No distortion of lower symmetry was looked for, except any that an order of spins or orbitals brings, so the crystal may be unstable against one.", "The values with spin–orbit coupling rest on a further run, with no atom moved. All the others leave it out.", "The hull is built from a list of measured and predicted phases of these elements, in the same method. Most of those were relaxed by a learned potential and then loosely by DFT, which in a few left the potential's cell as it was.", "In our tests the cohesive energies of 22 transition metals missed by 0.4 eV per atom on average, and a compound carries its elements' errors in proportion.", "The states at the Fermi level are averaged over about 0.1 eV.", "A label such as Ge1 counts that element's sites, in the structure's order.", "Our list of phases has no other structure of this formula, so none was compared."], "structure": {"cell": {"a": 3.705, "c": 9.067}, "sites": [["Hf", "1a", 0, 0, 0], ["Ta", "1b", 0.5, 0.5, 0.4637], ["Cu", "2c", 0.5, 0, 0.7299], ["Ge", "1a", 0, 0, 0.5522], ["Ge", "1b", 0.5, 0.5, 0.9095], ["Ge", "2c", 0.5, 0, 0.2383]], "relaxed_in": "r²SCAN", "before_relaxation": {"source": "a calculated one from the Open Quantum Materials Database", "space_group": "P4mm", "cell": {"a": 3.741, "c": 9.098}, "sites": [["Hf", "1a", 0, 0, 0], ["Ta", "1b", 0.5, 0.5, 0.4636], ["Cu", "2c", 0.5, 0, 0.7321], ["Ge", "1a", 0, 0, 0.5503], ["Ge", "1b", 0.5, 0.5, 0.9147], ["Ge", "2c", 0.5, 0, 0.2377]]}}, "values": {"formation_energy_eV_per_atom": -0.296, "energy_above_hull_meV_per_atom": 3, "cohesive_energy_eV_per_atom": 5.0, "band_gap_eV": 0.0, "states_at_fermi_level_per_eV_per_atom": 0.17, "unenhanced_sommerfeld_coefficient_mJ_per_K2_per_mol_of_atoms": 0.4, "density_g_per_cm3": 10.37, "volume_Å3_per_atom": 15.56, "magnetic_order": "none", "formation_energy_with_spin_orbit_eV_per_atom": -0.293, "band_gap_with_spin_orbit_eV": 0.0, "states_at_fermi_level_with_spin_orbit_per_eV_per_atom": 0.17, "dimensions_of_bonding": 3, "is_polar": true, "nearest_neighbours_Å": {"Cu–Ge": 2.46, "Ge–Ge": 2.62, "Ta–Ge": 2.74, "Hf–Ge": 2.75}, "neighbours": {"Hf": "8 Ge (4 at 2.75 and 4 at 2.85 Å) and 4 Cu at 3.07 Å [distorted cuboctahedron]", "Ta": "8 Ge (4 at 2.74 and 4 at 2.76 Å) and 4 Cu at 3.04 Å [distorted cuboctahedron]", "Cu": "4 Ge (2 at 2.46 and 2 at 2.47 Å), 4 Cu at 2.62 Å, 2 Ta at 3.04 Å and 2 Hf at 3.07 Å [cuboctahedron]", "Ge1": "4 Cu at 2.46 Å and 4 Ta at 2.74 Å", "Ge2": "4 Cu at 2.47 Å and 4 Hf at 2.75 Å", "Ge3": "4 Ge at 2.62 Å, 2 Ta at 2.76 Å and 2 Hf at 2.85 Å"}, "shortest_distances_of_other_pairs_Å": {"Hf–Hf": 3.7, "Ta–Ta": 3.7}, "lowest_mixture_of_other_formulas": [{"formula": "HfCuGe2", "space_group": "P4/nmm", "share_of_atoms": 0.5, "formation_energy_eV_per_atom": -0.414, "structure_is_from": "the Materials Project"}, {"formula": "Ta5Cu4Ge4", "space_group": "I4/m", "share_of_atoms": 0.325, "formation_energy_eV_per_atom": -0.282, "structure_is_by_analogy": true}, {"formula": "Ge", "share_of_atoms": 0.15}, {"formula": "Cu", "share_of_atoms": 0.025}], "energy_above_that_mixture_meV_per_atom": 3}, "notes_on_the_results": {"notes": ["The formation energy is relative to hcp Hf, bcc Ta, fcc Cu and diamond Ge.", "No lower state came from starting with parallel or opposed spins."]}, "run_times": {"relaxation_and_ground_state": ["The learned potential PET-MAD, first guess at the structure, which DFT may not use (8 atoms): 13 s on 4 vCPUs (AMD EPYC).", "r²SCAN single point, 9 runs: from 13 s (8 atoms, 72 k-points, spin-polarised) to 50 s (16 atoms, 128 k-points, spin-polarised, light settings) on 4 vCPUs (AMD EPYC), summing to 4.1 min.", "r²SCAN single point (16 atoms, 128 k-points, spin-polarised, light settings): 20 s on 16 vCPUs (AMD EPYC).", "r²SCAN relaxation (8 atoms, 294 k-points, 5 steps): 29 s on 4 vCPUs (AMD EPYC).", "r²SCAN single point with band energies (8 atoms, 384 k-points, bands at 178 k-points): 33 s on 4 vCPUs (AMD EPYC).", "r²SCAN single point with density of states (8 atoms, 144 k-points, 1,152-point k-mesh for the density of states): 16 s on 4 vCPUs (AMD EPYC).", "r²SCAN+SOC single point with density of states (8 atoms, 144 k-points, 1,152-point k-mesh for the density of states): 34 s on 16 vCPUs (AMD EPYC).", "Together these used 37 vCPU-minutes."]}}